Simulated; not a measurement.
{"formula": "TlSnVI6", "space_group": "P312", "property": "effective masses", "method": {"name": "r²SCAN+U+rVV10 without spin–orbit coupling or phonons, as the bare bands' conductivity masses, averaged over each edge's carriers at 300 K", "program": "The DFT code and BoltzTraP2 26.3.1"}, "notes": ["A carrier's mass is the harmonic mean over directions.", "The distance to the next band is the least at one k-point, among the states within 0.1 eV of the edge.", "Spin–orbit coupling on its heavy atoms can change the masses markedly.", "The moments are held in their order, which a real crystal may have lost at 300 K. Another order, even of nearly the same energy, can halve or double a heavy mass.", "These masses can depend strongly on the U, and with the same U two codes differed by a quarter in one of our tests. Real carriers in such a crystal may hop as small polarons, which are left out.", "The remaining notes are on the crystal's structure and ground state.", "In our tests on five chlorides and bromides, the gap in r²SCAN with a U was up to 1.5 eV too narrow.", "r²SCAN+U+rVV10 can choose the wrong magnetic order, or give one to a crystal that really has none."], "caution": "Some of these results are doubtful; see the notes after them.", "structure": {"cell": {"a": 7.551, "c": 7.332}, "sites": [["Tl", "1a", 0, 0, 0], ["Sn", "1d", "1/3", "2/3", 0.5], ["V", "1f", "2/3", "1/3", 0.5], ["I", "6l", 0.3743, 0.0186, 0.728]], "relaxed_in": "r²SCAN+U+rVV10 (U = 1 eV on V)", "starting_structure": "a calculated one from the Alexandria database"}, "values": {"electron_mass_mₑ": 4.4, "electron_masses_by_direction_mₑ": {"in the ab plane": 3.4, "along c": 10}, "electron_density_of_states_mass_mₑ": 4.3, "effective_density_of_conduction_states_at_300_K_per_cm3": 2.3e+20, "distance_to_the_next_conduction_band_of_its_spin_eV": 2.02, "hole_mass_mₑ": 5.1, "hole_masses_by_direction_mₑ": {"in the ab plane": 3.7, "along c": 19}, "hole_density_of_states_mass_mₑ": 7.1, "effective_density_of_valence_states_at_300_K_per_cm3": 4.7e+20, "distance_to_the_next_valence_band_of_its_spin_eV": 0.26}, "ground_state": {"method": "r²SCAN+U+rVV10", "program": "dft", "energy_above_hull_meV_per_atom": 50, "magnetic_order": "antiferromagnetic"}, "notes_on_the_results": {"notes": ["The gap of these bands, 0.33 eV, is well under HSE06's, 0.60, but HSE06 can overstate the gaps of such compounds, so either may be the nearer.", "The real crystal may be a metal, without these band edges.", "The magnetic cell is twice as large as the crystal's primitive cell. That folds the bands, so the next band can be the same one, brought from another wavevector.", "The remaining notes are on the crystal's structure and ground state.", "The ground state's band edges weren't searched for again with spin–orbit coupling, so its gap with that may be too wide."], "on_the_method": {"known_error": "We have no test on magnets or on bands as narrow as its electrons' and holes', whose masses depend strongly on the functional and the U, and whose real carriers often hop as small polarons."}}, "run_times": {"this_property": ["r²SCAN+U+rVV10 single point with band energies, 6 runs (18 atoms, 196 k-points, spin-polarised): from 25 s (bands at 2 k-points) to 7.0 min (bands at 320 k-points) on 16 vCPUs, summing to 18 min.", "BoltzTraP2, band interpolation and Boltzmann transport (18 atoms, 10 bands, 183 irreducible k-points): 4 s on 4 vCPUs (AMD EPYC).", "Together these used 4.9 vCPU-hours."]}}